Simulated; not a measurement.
{"formula": "AuSnP2", "space_group": "C2/m", "property": "Mössbauer parameters", "of": {"nucleus": "119Sn"}, "method": {"name": "r²SCAN", "program": "dft", "known_error": "In our tests its isomer shifts missed 27 measured ones by 0.12 mm/s on average, and its splittings were typically a quarter off, and too large for tin(II)."}, "notes": ["The parameters are for atoms at rest. Velocities are for the γ ray of 23.87 keV. The splitting has the sign of eQVzz, for the excited level's tabulated quadrupole moment Q of −132 mb (Stone, IAEA, INDC(NDS)-0833, 2021).", "The isomer shift is against CaSnO₃ or SnO₂, from the density at the nucleus by a straight line that is fitted to the measured shifts of 27 sites. How well it ranks similar crystals hasn't been tested.", "Spin–orbit coupling is left out, which can move the gradients at and beside Au and Sn. In our tests it moved some heavy elements' by next to nothing, and Bi's in Bi₂Se₃ by over half."], "structure": {"cell": {"a": 11.069, "b": 3.315, "c": 4.892, "beta": 111.22}, "sites": [["Au", "2a", 0, 0, 0], ["Sn", "2d", 0, 0.5, 0.5], ["P", "4i", 0.2336, 0, 0.1336]], "relaxed_in": "r²SCAN", "starting_structure": "a calculated one from the Alexandria database"}, "values": {"sites": {"Sn": {"isomer_shift_mm_per_s": 2.75, "quadrupole_splitting_mm_per_s": -0.83, "Vzz_1e21_V_per_m2": 9.6, "asymmetry": 0.51, "Vzz_axis": "at 16° to its shortest bond (to P)"}}}, "ground_state": {"method": "r²SCAN", "program": "dft", "energy_above_hull_meV_per_atom": 30, "magnetic_order": "none"}, "notes_on_the_results": {"notes": ["By Löwdin's projections, Sn's valence shell holds 1.71 s and 2.40 p electrons, of which the p orbital along the axis of Vzz holds 0.65 electrons, and the two across it 0.88 each on average. These counts move charge from anions to cations, so they compare only between sites with like neighbours, and to about 0.03 electron. In our tests such counts followed large changes of a gradient, but not always those of about 10%. In a few test crystals an s electron was worth about +3.6 mm/s of shift, and a p electron −0.4."]}, "run_times": {"this_property": ["r²SCAN single point with electric field gradients, 2 runs (4 atoms): 16 s (5,184 k-points) and 35 s (13,915 k-points) on 16 vCPUs (AMD EPYC).", "r²SCAN single point (4 atoms, 2,880 k-points): 9 s on 16 vCPUs (AMD EPYC).", "Together these used 16 vCPU-minutes."]}}